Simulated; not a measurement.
{"material": "amorphous Si₇₁B₁₃Al₈Sr₈ oxynitride with 62% N", "family": "silicate glasses and oxynitrides", "design": {"base": "Si", "second": "Al", "second_percent": 8, "third": "B", "third_percent": 13, "fourth": "Sr", "fourth_percent": 8, "nitrogen": 62}, "nominal_atomic_percent": {"Al": 3.35, "B": 5.45, "N": 36.01, "O": 22.07, "Si": 29.76, "Sr": 3.35}, "method": "One cell of this glass, which learned potentials quenched from the melt and DFT then relaxed. One cell's values scatter about the glass's. Springs kept the hot anions from pairing. So fast a quench leaves more disorder than a real glass has, and the composition may really crystallise or unmix. VASP then calculated the cells in r²SCAN+rVV10 at one k-point, without spin. A cell counts as relaxed if no force is over 0.15 eV/Å. A learned potential proposes how the ions follow a strain or a field, and directions in which it slides are pinned. That can leave one cell's modulus a fifth too high. The moduli are Voigt's averages, an upper bound. Neighbours are counted within 1.32 times the cation's usual distance to its three nearest anions, and their means are over the cations. The mean bond length averages each kind of bond's median. The formation energy is from the elements' crystals and molecules, whose runs had their own cutoff and k-meshes, with no correction. The electrons' responses are plain r²SCAN's. The spectrum is of independent electrons on a finer mesh, with the empty bands raised by HSE06's shift. Tauc's line is fitted where α is 30,000 to 200,000 per cm, and no gap is given where it ends well below the cells' lowest transitions. The index is at 633 nm, from ε∞ in a finite field, with that spectrum's dispersion.", "check_against_measurements": {"summary": "Against measurements on dense films and bulk glasses of oxides and oxynitrides, this method's mean error, and its root-mean-square error in a change, were: density 1% low and 5% (45 cases); Young's modulus 18% low and 21% (29 cases); index 1% high and 3% (34 cases); dielectric constant κ 3% low and 37% (76 cases); Tauc gap 13% low and 23% (31 cases, and 1 with no value). Over amorphous materials of all sorts, they were 1% high and 2% for 50 bond lengths, and 1% high and 13% for 53 coordination numbers. No formation energy or thermal conductivity was compared.", "properties": {"density": {"bar": "met", "least_change_taken_as_resolved": "12%"}, "Young's modulus": {"bar": "missed, with an error in a change of 21% (23% among films), against a bar of 11% and 64% for predicting no change", "least_change_taken_as_resolved": "26%"}, "refractive index": {"bar": "missed, with an error in a change of 4.1% among films, against a bar of 3.5% and 19% for predicting no change", "least_change_taken_as_resolved": "7%"}, "dielectric constant κ": {"bar": "missed, with an error in a change of 37% (45% among films), against a bar of 15% and 90% for predicting no change", "least_change_taken_as_resolved": "45%"}, "Tauc gap": {"bar": "missed, with an error in a change of 23%, against a bar of 9% and 39% for predicting no change", "least_change_taken_as_resolved": "26%"}, "mean bond length": {"bar": "missed, with an error in a change of 2.7% among films, against a bar of 2% and 22% for predicting no change", "least_change_taken_as_resolved": "4%"}, "mean coordination number": {"bar": "missed, with an error in a change of 13% (15% among films), against a bar of 10% and 69% for predicting no change", "least_change_taken_as_resolved": "17%"}}}, "caution": "Some of these results are doubtful; see the notes after them.", "atoms_in_the_cell": {"Al": 3, "B": 6, "N": 37, "O": 23, "Si": 31, "Sr": 3}, "density_g_per_cm3": 2.969, "youngs_modulus_gpa": 153.955, "mean_coordination": 4.186, "mean_bond_length_angstrom": 1.83, "formation_energy_ev_per_atom": -1.739, "static_dielectric_constant": 8.721, "refractive_index": 1.845, "tauc_gap_ev": 4.642, "bulk_modulus_gpa": 104.497, "shear_modulus_gpa": 61.363, "electronic_dielectric_constant": 3.321, "hse06_gap_between_levels_at_gamma_ev": 4.083, "failures": [], "structure_from_the_learned_potential": {"cubic_cell_side_angstrom": 10.719, "positions_angstrom": {"Al": [[0.719, 9.215, 3.199], [5.34, 8.924, 8.044], [9.204, 8.408, 4.094]], "B": [[7.85, 2.936, 7.156], [0.635, 5.29, 8.446], [3.481, 0.558, 8.415], [2.389, 0.147, 10.171], [10.358, 4.544, 3.766], [1.685, 4.813, 2.392]], "N": [[10.321, 6.211, 8.022], [4.556, 10.382, 1.418], [5.133, 3.357, 4.21], [3.384, 7.641, 1.597], [9.123, 2.178, 9.912], [8.92, 3.822, 7.605], [9.797, 10.041, 3.413], [9.968, 5.716, 0.558], [2.017, 9.769, 0.298], [2.741, 1.645, 7.699], [3.574, 9.957, 7.933], [4.884, 5.276, 2.325], [2.403, 9.83, 3.048], [7.25, 3.388, 5.918], [6.021, 8.067, 1.805], [1.892, 5.199, 0.976], [0.373, 4.128, 9.261], [7.683, 8.885, 5.062], [10.192, 8.818, 9.292], [7.181, 10.615, 2.135], [5.114, 9.726, 3.96], [1.583, 8.002, 7.514], [5.652, 9.318, 9.846], [8.018, 7.86, 10.612], [0.447, 5.323, 2.985], [4.178, 7.165, 7.705], [7.548, 1.679, 7.727], [10.077, 0.046, 0.776], [5.373, 6.61, 10.55], [8.713, 1.791, 1.898], [8.228, 6.064, 6.175], [7.332, 8.209, 7.909], [0.466, 2.92, 1.005], [7.747, 5.607, 9.161], [9.677, 4.161, 4.771], [1.158, 0.489, 9.46], [3.716, 0.786, 9.878]], "O": [[0.751, 7.656, 1.59], [9.041, 7.171, 2.797], [1.959, 5.479, 8.026], [7.33, 5.214, 0.768], [5.672, 9.814, 6.569], [9.748, 8.484, 6.638], [3.214, 0.752, 5.054], [8.148, 10.385, 9.339], [0.257, 7.96, 4.301], [5.422, 3.95, 9.788], [2.589, 4.178, 3.181], [2.245, 7.151, 9.928], [2.975, 8.904, 5.47], [2.801, 3.309, 5.553], [6.759, 0.901, 4.927], [6.485, 1.202, 10.604], [6.165, 2.825, 1.934], [4.96, 2.054, 6.497], [3.657, 5.677, 5.251], [7.323, 4.81, 3.658], [10.629, 1.93, 7.565], [5.956, 7.045, 5.699], [1.1, 10.501, 6.763]], "Si": [[8.365, 8.781, 9.189], [6.314, 8.037, 0.088], [5.102, 0.003, 10.554], [7.085, 1.551, 1.545], [4.541, 6.643, 6.197], [7.809, 1.233, 9.285], [8.07, 4.655, 5.105], [9.947, 1.85, 0.693], [0.413, 4.396, 0.256], [8.976, 0.047, 2.149], [2.097, 6.918, 0.793], [2.354, 9.396, 6.907], [5.796, 9.631, 2.394], [5.993, 4.208, 2.921], [8.697, 5.502, 7.769], [7.479, 7.662, 6.31], [2.625, 6.956, 8.377], [3.655, 4.158, 4.437], [4.905, 6.748, 1.549], [10.275, 6.545, 2.026], [6.329, 9.99, 5.145], [3.395, 1.921, 6.174], [6.297, 5.202, 10.116], [10.621, 7.968, 7.87], [8.423, 6.136, 10.662], [9.935, 3.007, 8.656], [3.112, 9.401, 1.567], [3.468, 10.02, 4.348], [1.193, 1.016, 7.875], [6.045, 2.359, 5.351], [0.316, 9.956, 10.343]], "Sr": [[0.909, 6.17, 5.6], [3.761, 3.282, 0.498], [9.164, 0.195, 6.159]]}}, "structure_relaxed_by_dft": {"cubic_cell_side_angstrom": 10.66, "positions_angstrom": {"Al": [[0.771, 9.107, 3.133], [4.896, 8.934, 8.024], [9.383, 8.345, 4.423]], "B": [[7.777, 2.968, 7.149], [0.532, 5.323, 8.411], [3.448, 0.721, 8.265], [2.405, 0.153, 10.022], [10.399, 4.397, 3.79], [1.681, 4.747, 2.317]], "N": [[10.197, 6.241, 7.963], [4.57, 10.335, 1.385], [5.28, 3.331, 4.063], [3.284, 7.601, 1.648], [9.093, 2.065, 9.862], [8.716, 3.945, 7.667], [9.821, 9.943, 3.482], [9.775, 5.616, 0.749], [2.056, 9.721, 0.215], [2.697, 1.817, 7.576], [3.439, 10.057, 7.772], [4.837, 5.284, 2.638], [2.386, 9.899, 2.96], [7.308, 3.297, 5.823], [5.925, 8.014, 1.84], [1.818, 5.196, 0.919], [0.26, 4.184, 9.251], [7.658, 8.836, 5.081], [10.162, 8.775, 9.189], [7.187, 10.513, 2.15], [5.072, 9.712, 3.994], [1.537, 8.026, 7.424], [5.53, 9.166, 9.741], [7.912, 7.739, 10.639], [0.49, 5.233, 3.006], [4.085, 7.184, 7.654], [7.521, 1.675, 7.685], [10.059, 10.634, 0.784], [5.237, 6.481, 10.632], [8.735, 1.725, 1.931], [8.196, 5.981, 6.047], [7.846, 7.65, 7.88], [0.518, 2.87, 0.978], [7.578, 5.399, 9.348], [9.788, 4.004, 4.845], [1.156, 0.525, 9.348], [3.731, 0.811, 9.746]], "O": [[0.666, 7.634, 1.565], [9.025, 7.129, 3.052], [1.885, 5.48, 7.986], [7.075, 5.056, 1.024], [5.783, 9.558, 6.686], [9.875, 8.54, 6.299], [3.153, 0.903, 4.96], [8.002, 10.174, 9.157], [0.506, 7.799, 4.225], [5.165, 3.824, 9.908], [2.625, 4.045, 2.979], [2.186, 7.187, 9.868], [2.914, 8.976, 5.383], [2.968, 3.538, 5.348], [6.736, 0.834, 4.962], [6.512, 1.079, 10.517], [6.191, 2.776, 1.802], [4.948, 2.087, 6.41], [3.624, 5.838, 5.066], [7.534, 4.69, 3.551], [10.523, 2.075, 7.497], [5.915, 7.002, 5.703], [1.011, 10.588, 6.668]], "Si": [[8.401, 8.597, 9.211], [6.192, 7.925, 0.112], [5.093, 10.641, 10.449], [7.113, 1.486, 1.526], [4.457, 6.699, 6.117], [7.797, 1.119, 9.195], [8.165, 4.556, 5.063], [9.942, 1.777, 0.698], [0.329, 4.381, 0.291], [8.987, 10.628, 2.202], [2.022, 6.899, 0.782], [2.215, 9.443, 6.777], [5.779, 9.585, 2.431], [6.194, 4.202, 2.757], [8.461, 5.716, 7.82], [7.446, 7.541, 6.21], [2.521, 6.963, 8.315], [3.888, 4.343, 4.071], [4.789, 6.712, 1.681], [10.189, 6.504, 2.181], [6.308, 9.88, 5.203], [3.379, 2.13, 6.034], [6.102, 5.042, 10.189], [10.492, 7.968, 7.681], [8.227, 5.992, 0.16], [9.757, 3.076, 8.63], [3.105, 9.376, 1.53], [3.419, 10.103, 4.28], [1.151, 1.164, 7.787], [6.053, 2.345, 5.258], [0.351, 9.9, 10.237]], "Sr": [[1.053, 5.951, 5.559], [3.468, 3.039, 0.594], [9.144, 0.481, 5.899]]}}, "notes_on_the_results": {"known_limit": "Over the 6 cells of amorphous Si₇₁B₁₃Al₈Sr₈ oxynitride with 62% N, 3 of the 33 B atoms have only two neighbours. The learned potential's fast quench often leaves such atoms, so boron's coordination here, and the properties that depend on it, needn't be a real glass's."}, "run_times": ["melt and quench on the learned potential PET-MAD-S 1.6 (with VASP's single points, to correct its pressure), 6 runs (98 to 103 atoms): 6,664 to 6,924 s each on 4 vCPUs (AMD EPYC).", "r²SCAN+rVV10 relaxation in VASP, 6 runs (98 to 103 atoms): 369 to 1,473 s each on 16 vCPUs (AMD EPYC).", "r²SCAN response to a field in VASP, 4 runs (100 to 103 atoms): 709 to 1,687 s each on 16 vCPUs (AMD EPYC).", "r²SCAN+rVV10 force constants in VASP, 4 runs (100 to 103 atoms): 497 to 625 s each on 16 vCPUs (AMD EPYC).", "r²SCAN+rVV10 elastic constants in VASP, 6 runs (98 to 103 atoms): 893 to 1,171 s each on 16 vCPUs (AMD EPYC).", "HSE06 levels in VASP, 4 runs (100 to 103 atoms): 98 to 254 s each on 16 vCPUs (AMD EPYC).", "r²SCAN optical spectrum in VASP, 4 runs (100 to 103 atoms): 520 to 845 s each on 16 vCPUs (AMD EPYC)."]}